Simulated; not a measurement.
{"series": "Wet etching of Ge(SiH₃)(OH)₂–SiH₃, with 3 further water molecules", "what_changes": "the etchant", "about": "These values are gathered from the members' own records, and the series may have further members that aren't given here. A pair of members is compared in the methods that have both. The methods disagree on it if two put it in opposite orders, each by more than any stated margin, and it's otherwise too close to tell if one is within that margin. Signs are counted likewise. A percentage is null where the mean size is within the margin. Agreement between methods doesn't show that they're right.", "quantities": [{"quantity": "the free-energy barrier at 25 °C, in kJ/mol, as the largest rise from the separate reactants, their complex or an intermediate", "methods_and_checks": ["Each cluster is a free molecule, whose name gives the bond that breaks after a dash, or as atoms 1 and 2 of its SMILES, and one step's rate isn't a film's etch rate. The functionals' values are def2-TZVPD single points by PySCF 2.15.1, in SMD water unless another continuum is named, on B3LYP-D4's structures, which a learned potential proposed, and with B3LYP-D4's vibrations. Any CCSD(T) is Psi4 1.11's DLPNO, with MP2's correction to the basis limit and ωB97M-V's solvation. The separate reactants are the cluster alone, and the etchant with its waters, each at 1 mol/L but for water, which is pure. Every method's barrier is along the path whose top is the lowest found by ωB97M-V, though it may start from a minimum beside that path, and every method's highest free energy is on that same path, which needn't be the lowest by the other methods. These calculations missed their check against measurements. ωB97M-V's barriers are 13 kJ/mol (17%) off on average for molecules in water, and order 49 of 53 clearly different pairs rightly, but its differences are about as far off as the measured ones are large. Against films' etch rates it's 27 kJ/mol (30%) off for Si, Ge and their compounds, and 44 (54%) too low for metals' oxides. It orders only 24 of 35 clear pairs of films rightly, and wrongly makes nitride faster than silica in dilute HF, and Ge slower than Si in H₂O₂.", {"for": ["OH⁻", "H₃O⁺ (hydrolysis)", "water, helped by HF", "water, helped by F⁻", "water, helped by H₃PO₄", "water, helped by NH₃", "water, helped by ethylenediamine", "OH⁻ with N(CH₃)₄⁺"], "about": "Water's own path also runs in such a bath, so a barrier above water's doesn't mean that this etchant slows the step."}, {"for": ["H₃O⁺ (hydrolysis)"], "about": "H₃O⁺ has to stay beside the bond, and one of its own few waters attacks, so its barrier is probably higher than in a bath. "}, {"for": ["two HF", "HF with H₃O⁺", "F⁻ with NH₄⁺", "HF₂⁻ with NH₄⁺", "HF with HCl", "HF with acetic acid", "HCl", "OH⁻ with N(CH₃)₄⁺", "H₂O₂ with H₃O⁺, as an oxidant", "H₂O₂ with HF, as an oxidant", "H₂O₂ with F⁻, as an oxidant", "H₂O₂ with NH₃, as an oxidant", "H₂O₂ with HCl, as an oxidant", "peracetic acid with HF, as an oxidant"], "about": "The etchant's parts start together, and the cost of bringing them together from a dilute bath is left out."}, {"for": ["H₂O₂, as an oxidant", "HO₂⁻, as an oxidant", "peracetic acid, as an oxidant", "H₂O₂ with H₃O⁺, as an oxidant", "H₂O₂ with HF, as an oxidant", "H₂O₂ with F⁻, as an oxidant", "H₂O₂ with NH₃, as an oxidant", "H₂O₂ with HCl, as an oxidant", "peracetic acid with HF, as an oxidant"], "about": "In our oxidations by peroxides, ωB97M-V is on average 14 kJ/mol (about 12% of the barrier) above CCSD(T) at 100 highest saddles whose O–O is over 1.7 Å, by up to 49, but on average level with it at 292 shorter ones. So a barrier with a long O–O is probably too high, and its choice between two mechanisms with unlike O–O lengths is unreliable."}, {"for": ["H₂O₂, as an oxidant", "HO₂⁻, as an oxidant", "peracetic acid, as an oxidant", "H₂O₂ with H₃O⁺, as an oxidant", "H₂O₂ with HF, as an oxidant", "H₂O₂ with F⁻, as an oxidant", "H₂O₂ with NH₃, as an oxidant", "H₂O₂ with HCl, as an oxidant", "peracetic acid with HF, as an oxidant", "HOCl, as an oxidant", "ClO⁻, as an oxidant", "Cl₂, as an oxidant", "Br₂, as an oxidant"], "about": "The products' complex is the lowest oxidised form that was found, which may lie further steps beyond the last saddle."}, {"for": ["HOCl, as an oxidant", "ClO⁻, as an oxidant"], "about": "The search sought only the transfer of the oxidant's O, and not of its Cl, which may be much faster."}], "members": [{"member": "water", "note": "Associative.", "ωB97M-V": 159.4, "PBE0-D3(BJ)": 151.4, "r²SCAN-D4": 147.4, "LC-ωPBE-D3(BJ)": 170.8, "CCSD(T)": 174.9, "ωB97M-V in C-PCM": 165.3}, {"member": "OH⁻", "note": "Associative.", "ωB97M-V": 77.1, "PBE0-D3(BJ)": 74.6, "r²SCAN-D4": 71.3, "LC-ωPBE-D3(BJ)": 89.6, "CCSD(T)": 81.8, "ωB97M-V in C-PCM": 67.3}, {"member": "H₃O⁺ (hydrolysis)", "note": "Direct.", "ωB97M-V": 193.7, "PBE0-D3(BJ)": 185.3, "r²SCAN-D4": 182.5, "LC-ωPBE-D3(BJ)": 205.5, "ωB97M-V in C-PCM": 207.1}, {"member": "HF", "note": "Associative.", "ωB97M-V": 148.5, "PBE0-D3(BJ)": 145.5, "r²SCAN-D4": 142.8, "LC-ωPBE-D3(BJ)": 162.8, "CCSD(T)": 163.9, "ωB97M-V in C-PCM": 153.8}, {"member": "F⁻", "note": "Associative.", "ωB97M-V": 124.6, "PBE0-D3(BJ)": 122.4, "r²SCAN-D4": 118.3, "LC-ωPBE-D3(BJ)": 141.6, "CCSD(T)": 134.3, "ωB97M-V in C-PCM": 113.2}, {"member": "HF₂⁻", "note": "Associative.", "ωB97M-V": 141.5, "PBE0-D3(BJ)": 136.9, "r²SCAN-D4": 130.9, "LC-ωPBE-D3(BJ)": 159.3, "CCSD(T)": 159.6, "ωB97M-V in C-PCM": 131.7}, {"member": "two HF", "note": "Direct. Its zero leaves out the coming together of HF and HF from a dilute bath, whose free energy is +4 kJ/mol by ωB97M-V at 1 mol/L, from three waters round each.", "ωB97M-V": 151.7, "PBE0-D3(BJ)": 148.6, "r²SCAN-D4": 142.7, "LC-ωPBE-D3(BJ)": 166.7, "ωB97M-V in C-PCM": 162.3}, {"member": "H₂F₃⁻", "note": "Direct.", "ωB97M-V": 136.7, "PBE0-D3(BJ)": 136.9, "r²SCAN-D4": 126.6, "LC-ωPBE-D3(BJ)": 155.4, "ωB97M-V in C-PCM": 142.5}, {"member": "HF with H₃O⁺", "note": "Associative. Its zero leaves out the coming together of HF and H₃O⁺ from a dilute bath, whose free energy is +21 kJ/mol by ωB97M-V at 1 mol/L, from three waters round each.", "ωB97M-V": 161.9, "PBE0-D3(BJ)": 158.2, "r²SCAN-D4": 157.3, "LC-ωPBE-D3(BJ)": 175.1, "ωB97M-V in C-PCM": 185.8}, {"member": "F⁻ with NH₄⁺", "note": "Associative. Its zero leaves out the coming together of F⁻ and NH₄⁺ from a dilute bath, whose free energy is −6 kJ/mol by ωB97M-V at 1 mol/L, from three waters round each.", "ωB97M-V": 147.7, "PBE0-D3(BJ)": 139.8, "r²SCAN-D4": 135.5, "LC-ωPBE-D3(BJ)": 159.1, "ωB97M-V in C-PCM": 135.1}, {"member": "HF₂⁻ with NH₄⁺", "note": "Associative. Its zero leaves out the coming together of HF₂⁻ and NH₄⁺ from a dilute bath, whose free energy is +11 kJ/mol by ωB97M-V at 1 mol/L, from three waters round each.", "ωB97M-V": 135.1, "PBE0-D3(BJ)": 130.0, "r²SCAN-D4": 127.8, "LC-ωPBE-D3(BJ)": 148.1, "ωB97M-V in C-PCM": 133.1}, {"member": "HF with HCl", "note": "Associative. Its zero leaves out the coming together of Cl⁻, H₃O⁺ and HF from a dilute bath, whose free energy is +45 kJ/mol by ωB97M-V at 1 mol/L, from three waters round each.", "ωB97M-V": 155.4, "PBE0-D3(BJ)": 150.2, "r²SCAN-D4": 135.2, "LC-ωPBE-D3(BJ)": 161.4, "ωB97M-V in C-PCM": 157.8}, {"member": "HF with acetic acid", "note": "Associative. Its zero leaves out the coming together of C₂H₄O₂ and HF from a dilute bath, whose free energy is +5 kJ/mol by ωB97M-V at 1 mol/L, from three waters round each.", "ωB97M-V": 140.1, "PBE0-D3(BJ)": 139.8, "r²SCAN-D4": 131.9, "LC-ωPBE-D3(BJ)": 150.0, "ωB97M-V in C-PCM": 154.0}, {"member": "water, helped by HF", "note": "Direct.", "ωB97M-V": 162.3, "PBE0-D3(BJ)": 154.5, "r²SCAN-D4": 150.7, "LC-ωPBE-D3(BJ)": 172.7, "ωB97M-V in C-PCM": 165.9}, {"member": "water, helped by F⁻", "note": "Associative.", "ωB97M-V": 150.6, "PBE0-D3(BJ)": 143.9, "r²SCAN-D4": 140.4, "LC-ωPBE-D3(BJ)": 167.6, "ωB97M-V in C-PCM": 134.0}, {"member": "H₃PO₄", "note": "Direct.", "ωB97M-V": 158.8, "PBE0-D3(BJ)": 149.5, "r²SCAN-D4": 146.5, "LC-ωPBE-D3(BJ)": 169.0, "ωB97M-V in C-PCM": 167.2}, {"member": "water, helped by H₃PO₄", "note": "Direct. Its record lists a doubt.", "ωB97M-V": 174.6, "PBE0-D3(BJ)": 167.4, "r²SCAN-D4": 165.9, "LC-ωPBE-D3(BJ)": 184.5, "ωB97M-V in C-PCM": 193.2}, {"member": "HCl", "note": "Direct. Its zero leaves out the coming together of Cl⁻ and H₃O⁺ from a dilute bath, whose free energy is +22 kJ/mol by ωB97M-V at 1 mol/L, from three waters round each.", "ωB97M-V": 151.8, "PBE0-D3(BJ)": 142.0, "r²SCAN-D4": 143.2, "LC-ωPBE-D3(BJ)": 157.9, "ωB97M-V in C-PCM": 164.5}, {"member": "NH₃", "note": "Direct.", "ωB97M-V": 141.0, "PBE0-D3(BJ)": 136.2, "r²SCAN-D4": 137.0, "LC-ωPBE-D3(BJ)": 151.6, "ωB97M-V in C-PCM": 145.2}, {"member": "water, helped by NH₃", "note": "Associative. Its record lists a doubt.", "ωB97M-V": 111.4, "PBE0-D3(BJ)": 103.3, "r²SCAN-D4": 100.9, "LC-ωPBE-D3(BJ)": 117.7, "ωB97M-V in C-PCM": 110.4}, {"member": "water, helped by ethylenediamine", "note": "Associative.", "ωB97M-V": 93.7, "PBE0-D3(BJ)": 89.7, "r²SCAN-D4": 90.9, "LC-ωPBE-D3(BJ)": 103.2, "ωB97M-V in C-PCM": 90.9}, {"member": "OH⁻ with N(CH₃)₄⁺", "note": "Associative. Its zero leaves out the coming together of C₄H₁₂N⁺ and OH⁻ from a dilute bath, whose free energy is +6 kJ/mol by ωB97M-V at 1 mol/L, from three waters round each.", "ωB97M-V": 68.1, "PBE0-D3(BJ)": 67.3, "r²SCAN-D4": 72.6, "LC-ωPBE-D3(BJ)": 78.8, "ωB97M-V in C-PCM": 62.0}, {"member": "NH₂O⁻", "note": "Associative.", "ωB97M-V": 80.0, "PBE0-D3(BJ)": 87.7, "r²SCAN-D4": 89.1, "LC-ωPBE-D3(BJ)": 98.1, "ωB97M-V in C-PCM": 77.6}, {"member": "HO₂⁻, keeping its O–O bond", "note": "Associative.", "ωB97M-V": 101.9, "PBE0-D3(BJ)": 103.7, "r²SCAN-D4": 87.8, "LC-ωPBE-D3(BJ)": 116.8, "ωB97M-V in C-PCM": 96.9}, {"member": "H₂O₂, as an oxidant", "note": "Oxidation in several steps.", "ωB97M-V": 84.9, "PBE0-D3(BJ)": 79.8, "r²SCAN-D4": 68.3, "LC-ωPBE-D3(BJ)": 110.6, "CCSD(T)": 98.0, "ωB97M-V in C-PCM": 86.0}, {"member": "HO₂⁻, as an oxidant", "note": "Oxidation in several steps.", "ωB97M-V": 40.0, "r²SCAN-D4": 32.7, "LC-ωPBE-D3(BJ)": 78.6, "CCSD(T)": 40.9, "ωB97M-V in C-PCM": 40.7}, {"member": "peracetic acid, as an oxidant", "note": "Oxidation in several steps.", "ωB97M-V": 74.3, "PBE0-D3(BJ)": 73.5, "r²SCAN-D4": 67.0, "LC-ωPBE-D3(BJ)": 87.8, "ωB97M-V in C-PCM": 79.2}, {"member": "H₂O₂ with H₃O⁺, as an oxidant", "note": "Oxidation in several steps. Its zero leaves out the coming together of H₂O₂ and H₃O⁺ from a dilute bath, whose free energy is +17 kJ/mol by ωB97M-V at 1 mol/L, from three waters round each.", "ωB97M-V": 89.8, "PBE0-D3(BJ)": 90.2, "r²SCAN-D4": 84.7, "LC-ωPBE-D3(BJ)": 110.5, "ωB97M-V in C-PCM": 85.8}, {"member": "H₂O₂ with HF, as an oxidant", "note": "Oxidation in several steps. Its zero leaves out the coming together of HF and H₂O₂ from a dilute bath, whose free energy is +10 kJ/mol by ωB97M-V at 1 mol/L, from three waters round each.", "ωB97M-V": 60.5, "PBE0-D3(BJ)": 58.2, "r²SCAN-D4": 51.0, "LC-ωPBE-D3(BJ)": 96.3, "ωB97M-V in C-PCM": 62.5}, {"member": "H₂O₂ with F⁻, as an oxidant", "note": "Oxidation in several steps. Its zero leaves out the coming together of F⁻ and H₂O₂ from a dilute bath, whose free energy is −6 kJ/mol by ωB97M-V at 1 mol/L, from three waters round each.", "ωB97M-V": 86.0, "PBE0-D3(BJ)": 81.9, "r²SCAN-D4": 67.8, "LC-ωPBE-D3(BJ)": 128.3, "ωB97M-V in C-PCM": 71.5}, {"member": "H₂O₂ with NH₃, as an oxidant", "note": "Oxidation in several steps. Its zero leaves out the coming together of NH₃ and H₂O₂ from a dilute bath, whose free energy is +3 kJ/mol by ωB97M-V at 1 mol/L, from three waters round each.", "ωB97M-V": 47.9, "PBE0-D3(BJ)": 52.5, "r²SCAN-D4": 35.3, "LC-ωPBE-D3(BJ)": 79.0, "ωB97M-V in C-PCM": 45.4}, {"member": "H₂O₂ with HCl, as an oxidant", "note": "Oxidation in several steps. Its zero leaves out the coming together of Cl⁻, H₃O⁺ and H₂O₂ from a dilute bath, whose free energy is +42 kJ/mol by ωB97M-V at 1 mol/L, from three waters round each.", "ωB97M-V": 80.5, "PBE0-D3(BJ)": 84.1, "r²SCAN-D4": 76.7, "LC-ωPBE-D3(BJ)": 112.6, "ωB97M-V in C-PCM": 79.1}, {"member": "peracetic acid with HF, as an oxidant", "note": "Oxidation in several steps. Its zero leaves out the coming together of C₂H₄O₃ and HF from a dilute bath, whose free energy is +7 kJ/mol by ωB97M-V at 1 mol/L, from three waters round each.", "ωB97M-V": 78.8, "PBE0-D3(BJ)": 76.1, "LC-ωPBE-D3(BJ)": 87.2, "ωB97M-V in C-PCM": 84.8}, {"member": "HOCl, as an oxidant", "note": "Oxidation in several steps.", "ωB97M-V": 65.6, "PBE0-D3(BJ)": 57.0, "r²SCAN-D4": 50.6, "LC-ωPBE-D3(BJ)": 82.7, "ωB97M-V in C-PCM": 66.8}, {"member": "ClO⁻, as an oxidant", "note": "Oxidation in several steps.", "ωB97M-V": 41.7, "PBE0-D3(BJ)": 37.3, "LC-ωPBE-D3(BJ)": 63.2, "ωB97M-V in C-PCM": 33.5}, {"member": "Cl₂, as an oxidant", "note": "Oxidation in one step.", "ωB97M-V": 81.1, "PBE0-D3(BJ)": 55.4, "r²SCAN-D4": 42.9, "LC-ωPBE-D3(BJ)": 92.4, "ωB97M-V in C-PCM": 81.5}, {"member": "Br₂, as an oxidant", "note": "Oxidation in one step.", "ωB97M-V": 89.2, "PBE0-D3(BJ)": 59.8, "r²SCAN-D4": 47.1, "LC-ωPBE-D3(BJ)": 100.0, "ωB97M-V in C-PCM": 87.9}]}, {"quantity": "the path's highest free energy above the separate reactants at 25 °C, in kJ/mol", "methods_and_checks": ["Each cluster is a free molecule, whose name gives the bond that breaks after a dash, or as atoms 1 and 2 of its SMILES, and one step's rate isn't a film's etch rate. The functionals' values are def2-TZVPD single points by PySCF 2.15.1, in SMD water unless another continuum is named, on B3LYP-D4's structures, which a learned potential proposed, and with B3LYP-D4's vibrations. Any CCSD(T) is Psi4 1.11's DLPNO, with MP2's correction to the basis limit and ωB97M-V's solvation. The separate reactants are the cluster alone, and the etchant with its waters, each at 1 mol/L but for water, which is pure. Every method's barrier is along the path whose top is the lowest found by ωB97M-V, though it may start from a minimum beside that path, and every method's highest free energy is on that same path, which needn't be the lowest by the other methods. These calculations missed their check against measurements. ωB97M-V's barriers are 13 kJ/mol (17%) off on average for molecules in water, and order 49 of 53 clearly different pairs rightly, but its differences are about as far off as the measured ones are large. Against films' etch rates it's 27 kJ/mol (30%) off for Si, Ge and their compounds, and 44 (54%) too low for metals' oxides. It orders only 24 of 35 clear pairs of films rightly, and wrongly makes nitride faster than silica in dilute HF, and Ge slower than Si in H₂O₂.", {"for": ["OH⁻", "H₃O⁺ (hydrolysis)", "water, helped by HF", "water, helped by F⁻", "water, helped by H₃PO₄", "water, helped by NH₃", "water, helped by ethylenediamine", "OH⁻ with N(CH₃)₄⁺"], "about": "Water's own path also runs in such a bath, so a barrier above water's doesn't mean that this etchant slows the step."}, {"for": ["H₃O⁺ (hydrolysis)"], "about": "H₃O⁺ has to stay beside the bond, and one of its own few waters attacks, so its barrier is probably higher than in a bath. "}, {"for": ["two HF", "HF with H₃O⁺", "F⁻ with NH₄⁺", "HF₂⁻ with NH₄⁺", "HF with HCl", "HF with acetic acid", "HCl", "OH⁻ with N(CH₃)₄⁺", "H₂O₂ with H₃O⁺, as an oxidant", "H₂O₂ with HF, as an oxidant", "H₂O₂ with F⁻, as an oxidant", "H₂O₂ with NH₃, as an oxidant", "H₂O₂ with HCl, as an oxidant", "peracetic acid with HF, as an oxidant"], "about": "The etchant's parts start together, and the cost of bringing them together from a dilute bath is left out."}, {"for": ["H₂O₂, as an oxidant", "HO₂⁻, as an oxidant", "peracetic acid, as an oxidant", "H₂O₂ with H₃O⁺, as an oxidant", "H₂O₂ with HF, as an oxidant", "H₂O₂ with F⁻, as an oxidant", "H₂O₂ with NH₃, as an oxidant", "H₂O₂ with HCl, as an oxidant", "peracetic acid with HF, as an oxidant"], "about": "In our oxidations by peroxides, ωB97M-V is on average 14 kJ/mol (about 12% of the barrier) above CCSD(T) at 100 highest saddles whose O–O is over 1.7 Å, by up to 49, but on average level with it at 292 shorter ones. So a barrier with a long O–O is probably too high, and its choice between two mechanisms with unlike O–O lengths is unreliable."}, {"for": ["H₂O₂, as an oxidant", "HO₂⁻, as an oxidant", "peracetic acid, as an oxidant", "H₂O₂ with H₃O⁺, as an oxidant", "H₂O₂ with HF, as an oxidant", "H₂O₂ with F⁻, as an oxidant", "H₂O₂ with NH₃, as an oxidant", "H₂O₂ with HCl, as an oxidant", "peracetic acid with HF, as an oxidant", "HOCl, as an oxidant", "ClO⁻, as an oxidant", "Cl₂, as an oxidant", "Br₂, as an oxidant"], "about": "The products' complex is the lowest oxidised form that was found, which may lie further steps beyond the last saddle."}, {"for": ["HOCl, as an oxidant", "ClO⁻, as an oxidant"], "about": "The search sought only the transfer of the oxidant's O, and not of its Cl, which may be much faster."}], "members": [{"member": "water", "ωB97M-V": 159.4, "PBE0-D3(BJ)": 151.4, "r²SCAN-D4": 147.4, "LC-ωPBE-D3(BJ)": 170.8, "CCSD(T)": 174.9, "ωB97M-V in C-PCM": 165.3}, {"member": "OH⁻", "ωB97M-V": 77.1, "PBE0-D3(BJ)": 74.6, "r²SCAN-D4": 71.3, "LC-ωPBE-D3(BJ)": 89.6, "CCSD(T)": 81.8, "ωB97M-V in C-PCM": 67.3}, {"member": "H₃O⁺ (hydrolysis)", "ωB97M-V": 193.7, "PBE0-D3(BJ)": 185.3, "r²SCAN-D4": 182.5, "LC-ωPBE-D3(BJ)": 205.5, "ωB97M-V in C-PCM": 207.1}, {"member": "HF", "ωB97M-V": 148.5, "PBE0-D3(BJ)": 145.5, "r²SCAN-D4": 142.8, "LC-ωPBE-D3(BJ)": 162.8, "CCSD(T)": 163.9, "ωB97M-V in C-PCM": 153.8}, {"member": "F⁻", "ωB97M-V": 124.6, "PBE0-D3(BJ)": 122.4, "r²SCAN-D4": 118.3, "LC-ωPBE-D3(BJ)": 141.6, "CCSD(T)": 134.3, "ωB97M-V in C-PCM": 113.2}, {"member": "HF₂⁻", "ωB97M-V": 141.5, "PBE0-D3(BJ)": 136.9, "r²SCAN-D4": 130.9, "LC-ωPBE-D3(BJ)": 159.3, "CCSD(T)": 159.6, "ωB97M-V in C-PCM": 131.7}, {"member": "two HF", "ωB97M-V": 151.7, "PBE0-D3(BJ)": 148.6, "r²SCAN-D4": 142.7, "LC-ωPBE-D3(BJ)": 166.7, "ωB97M-V in C-PCM": 162.3}, {"member": "H₂F₃⁻", "ωB97M-V": 136.7, "PBE0-D3(BJ)": 136.9, "r²SCAN-D4": 126.6, "LC-ωPBE-D3(BJ)": 155.4, "ωB97M-V in C-PCM": 142.5}, {"member": "HF with H₃O⁺", "ωB97M-V": 159.0, "PBE0-D3(BJ)": 158.2, "r²SCAN-D4": 157.3, "LC-ωPBE-D3(BJ)": 175.1, "ωB97M-V in C-PCM": 177.2}, {"member": "F⁻ with NH₄⁺", "ωB97M-V": 147.7, "PBE0-D3(BJ)": 139.8, "r²SCAN-D4": 135.5, "LC-ωPBE-D3(BJ)": 159.1, "ωB97M-V in C-PCM": 135.1}, {"member": "HF₂⁻ with NH₄⁺", "ωB97M-V": 135.1, "PBE0-D3(BJ)": 130.0, "r²SCAN-D4": 127.8, "LC-ωPBE-D3(BJ)": 148.1, "ωB97M-V in C-PCM": 133.1}, {"member": "HF with HCl", "ωB97M-V": 150.6, "PBE0-D3(BJ)": 150.2, "r²SCAN-D4": 135.2, "LC-ωPBE-D3(BJ)": 161.4, "ωB97M-V in C-PCM": 147.4}, {"member": "HF with acetic acid", "ωB97M-V": 140.1, "PBE0-D3(BJ)": 139.8, "r²SCAN-D4": 131.9, "LC-ωPBE-D3(BJ)": 150.0, "ωB97M-V in C-PCM": 154.0}, {"member": "water, helped by HF", "ωB97M-V": 162.3, "PBE0-D3(BJ)": 154.5, "r²SCAN-D4": 150.7, "LC-ωPBE-D3(BJ)": 172.7, "ωB97M-V in C-PCM": 165.9}, {"member": "water, helped by F⁻", "ωB97M-V": 150.6, "PBE0-D3(BJ)": 143.9, "r²SCAN-D4": 140.4, "LC-ωPBE-D3(BJ)": 167.6, "ωB97M-V in C-PCM": 134.0}, {"member": "H₃PO₄", "ωB97M-V": 158.8, "PBE0-D3(BJ)": 149.5, "r²SCAN-D4": 146.5, "LC-ωPBE-D3(BJ)": 169.0, "ωB97M-V in C-PCM": 167.2}, {"member": "water, helped by H₃PO₄", "ωB97M-V": 174.6, "PBE0-D3(BJ)": 167.4, "r²SCAN-D4": 165.9, "LC-ωPBE-D3(BJ)": 184.5, "ωB97M-V in C-PCM": 193.2}, {"member": "HCl", "ωB97M-V": 142.8, "PBE0-D3(BJ)": 138.5, "r²SCAN-D4": 142.2, "LC-ωPBE-D3(BJ)": 154.5, "ωB97M-V in C-PCM": 149.3}, {"member": "NH₃", "ωB97M-V": 141.0, "PBE0-D3(BJ)": 136.2, "r²SCAN-D4": 137.0, "LC-ωPBE-D3(BJ)": 151.6, "ωB97M-V in C-PCM": 145.2}, {"member": "water, helped by NH₃", "ωB97M-V": 111.4, "PBE0-D3(BJ)": 103.3, "r²SCAN-D4": 100.9, "LC-ωPBE-D3(BJ)": 117.7, "ωB97M-V in C-PCM": 110.4}, {"member": "water, helped by ethylenediamine", "ωB97M-V": 93.7, "PBE0-D3(BJ)": 89.7, "r²SCAN-D4": 90.9, "LC-ωPBE-D3(BJ)": 103.2, "ωB97M-V in C-PCM": 90.9}, {"member": "OH⁻ with N(CH₃)₄⁺", "ωB97M-V": 67.5, "PBE0-D3(BJ)": 64.9, "r²SCAN-D4": 66.1, "LC-ωPBE-D3(BJ)": 78.7, "ωB97M-V in C-PCM": 58.0}, {"member": "NH₂O⁻", "ωB97M-V": 80.0, "PBE0-D3(BJ)": 85.4, "r²SCAN-D4": 83.7, "LC-ωPBE-D3(BJ)": 98.1, "ωB97M-V in C-PCM": 73.4}, {"member": "HO₂⁻, keeping its O–O bond", "ωB97M-V": 101.9, "PBE0-D3(BJ)": 103.7, "r²SCAN-D4": 87.8, "LC-ωPBE-D3(BJ)": 116.8, "ωB97M-V in C-PCM": 96.9}, {"member": "H₂O₂, as an oxidant", "ωB97M-V": 84.9, "PBE0-D3(BJ)": 79.8, "r²SCAN-D4": 68.3, "LC-ωPBE-D3(BJ)": 110.6, "CCSD(T)": 98.0, "ωB97M-V in C-PCM": 86.0}, {"member": "HO₂⁻, as an oxidant", "ωB97M-V": 37.1, "r²SCAN-D4": 32.7, "LC-ωPBE-D3(BJ)": 78.6, "CCSD(T)": 40.9}, {"member": "peracetic acid, as an oxidant", "ωB97M-V": 74.3, "PBE0-D3(BJ)": 73.5, "r²SCAN-D4": 67.0, "LC-ωPBE-D3(BJ)": 87.8, "ωB97M-V in C-PCM": 79.2}, {"member": "H₂O₂ with H₃O⁺, as an oxidant", "ωB97M-V": 89.8, "PBE0-D3(BJ)": 90.2, "r²SCAN-D4": 84.7, "LC-ωPBE-D3(BJ)": 110.5, "ωB97M-V in C-PCM": 85.8}, {"member": "H₂O₂ with HF, as an oxidant", "ωB97M-V": 60.5, "PBE0-D3(BJ)": 58.2, "r²SCAN-D4": 51.0, "LC-ωPBE-D3(BJ)": 96.3, "ωB97M-V in C-PCM": 62.5}, {"member": "H₂O₂ with F⁻, as an oxidant", "ωB97M-V": 86.0, "PBE0-D3(BJ)": 81.9, "r²SCAN-D4": 67.8, "LC-ωPBE-D3(BJ)": 128.3, "ωB97M-V in C-PCM": 71.5}, {"member": "H₂O₂ with NH₃, as an oxidant", "ωB97M-V": 47.9, "PBE0-D3(BJ)": 52.5, "r²SCAN-D4": 35.3, "LC-ωPBE-D3(BJ)": 79.0, "ωB97M-V in C-PCM": 45.4}, {"member": "H₂O₂ with HCl, as an oxidant", "ωB97M-V": 80.5, "PBE0-D3(BJ)": 78.5, "r²SCAN-D4": 71.7, "LC-ωPBE-D3(BJ)": 112.2, "ωB97M-V in C-PCM": 75.7}, {"member": "peracetic acid with HF, as an oxidant", "ωB97M-V": 78.8, "PBE0-D3(BJ)": 76.1, "LC-ωPBE-D3(BJ)": 87.2, "ωB97M-V in C-PCM": 84.8}, {"member": "HOCl, as an oxidant", "ωB97M-V": 65.6, "PBE0-D3(BJ)": 57.0, "r²SCAN-D4": 50.6, "LC-ωPBE-D3(BJ)": 82.7, "ωB97M-V in C-PCM": 66.8}, {"member": "ClO⁻, as an oxidant", "ωB97M-V": 41.7, "PBE0-D3(BJ)": 37.3, "LC-ωPBE-D3(BJ)": 63.2, "ωB97M-V in C-PCM": 33.5}, {"member": "Cl₂, as an oxidant", "ωB97M-V": 81.1, "PBE0-D3(BJ)": 55.4, "r²SCAN-D4": 42.9, "LC-ωPBE-D3(BJ)": 92.4, "ωB97M-V in C-PCM": 81.5}, {"member": "Br₂, as an oxidant", "ωB97M-V": 89.2, "PBE0-D3(BJ)": 59.8, "r²SCAN-D4": 47.1, "LC-ωPBE-D3(BJ)": 100.0, "ωB97M-V in C-PCM": 87.9}]}, {"quantity": "the free energy of the whole reaction with the neutral reagent, between separate molecules with no explicit water at 25 °C, in kJ/mol", "methods_and_checks": ["Each cluster is a free molecule, whose name gives the bond that breaks after a dash, or as atoms 1 and 2 of its SMILES, and one step's rate isn't a film's etch rate. The functionals' values are def2-TZVPD single points by PySCF 2.15.1, in SMD water unless another continuum is named, on B3LYP-D4's structures, which a learned potential proposed, and with B3LYP-D4's vibrations. Any CCSD(T) is Psi4 1.11's DLPNO, with MP2's correction to the basis limit and ωB97M-V's solvation. The separate reactants are the cluster alone, and the etchant with its waters, each at 1 mol/L but for water, which is pure.", "Against eight measured equilibria, ωB97M-V's net reactions are 28 kJ/mol (109%) too favourable for the four in which HF replaces a borate's OH, and 6 (47%) off on average for the rest.", {"for": ["HF"], "about": "Against the NBS tables (Wagman et al., J. Phys. Chem. Ref. Data 11, Suppl. 2, 1982), ωB97M-V in SMD hydrates a lone HF 14 kJ/mol (43%) too weakly, and a water 4 kJ/mol (16%) too strongly, which by itself makes the side with HF too high."}], "members": [{"member": "water", "ωB97M-V": -41.9, "PBE0-D3(BJ)": -27.2, "r²SCAN-D4": -40.2, "LC-ωPBE-D3(BJ)": -33.3, "CCSD(T)": -37.3, "ωB97M-V in C-PCM": -43.0}, {"member": "HF", "PBE0-D3(BJ)": -56.6, "r²SCAN-D4": -72.8, "LC-ωPBE-D3(BJ)": -64.5, "CCSD(T)": -65.0, "ωB97M-V in C-PCM": -73.4}, {"member": "H₃PO₄", "ωB97M-V": -51.5, "PBE0-D3(BJ)": -36.5, "r²SCAN-D4": -46.9, "LC-ωPBE-D3(BJ)": -43.4, "CCSD(T)": -46.5, "ωB97M-V in C-PCM": -52.2}, {"member": "HCl", "ωB97M-V": -79.7, "PBE0-D3(BJ)": -69.8, "r²SCAN-D4": -78.2, "LC-ωPBE-D3(BJ)": -68.9, "CCSD(T)": -74.4, "ωB97M-V in C-PCM": -77.3}, {"member": "NH₃", "ωB97M-V": -13.7, "PBE0-D3(BJ)": -1.2, "r²SCAN-D4": -9.4, "LC-ωPBE-D3(BJ)": -7.4, "CCSD(T)": -10.9, "ωB97M-V in C-PCM": -12.5}, {"member": "H₂O₂, as an oxidant", "ωB97M-V": -456.6, "PBE0-D3(BJ)": -434.8, "r²SCAN-D4": -448.8, "LC-ωPBE-D3(BJ)": -449.6, "CCSD(T)": -465.3, "ωB97M-V in C-PCM": -457.1}, {"member": "peracetic acid, as an oxidant", "ωB97M-V": -459.9, "PBE0-D3(BJ)": -435.8, "r²SCAN-D4": -442.7, "LC-ωPBE-D3(BJ)": -454.0, "CCSD(T)": -465.9, "ωB97M-V in C-PCM": -458.5}, {"member": "H₂SO₅, as an oxidant", "ωB97M-V": -478.7, "PBE0-D3(BJ)": -456.8, "r²SCAN-D4": -463.4, "LC-ωPBE-D3(BJ)": -475.3, "CCSD(T)": -485.1, "ωB97M-V in C-PCM": -478.3}, {"member": "HOCl, as an oxidant", "ωB97M-V": -371.7, "PBE0-D3(BJ)": -351.3, "r²SCAN-D4": -367.1, "LC-ωPBE-D3(BJ)": -368.9, "CCSD(T)": -374.7, "ωB97M-V in C-PCM": -375.1}, {"member": "Cl₂, as an oxidant", "ωB97M-V": -351.1, "PBE0-D3(BJ)": -340.0, "r²SCAN-D4": -351.2, "LC-ωPBE-D3(BJ)": -348.8, "CCSD(T)": -348.5, "ωB97M-V in C-PCM": -348.4}, {"member": "Br₂, as an oxidant", "ωB97M-V": -274.4, "PBE0-D3(BJ)": -265.5, "r²SCAN-D4": -274.1, "LC-ωPBE-D3(BJ)": -272.3, "CCSD(T)": -269.2, "ωB97M-V in C-PCM": -271.8}]}]}